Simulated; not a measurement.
{"formula": "RuCuAl2", "space_group": "Cmme", "property": "optical response and colour of a metal", "method": {"name": "r²SCAN", "program": "dft", "known_error": "In our tests on 21 metals, its reflectance near 633 nm missed the measured one by 4 percentage points in the median, but by 19 to 28 in copper, TiN and AuAl₂, and in an earlier test by 38 in VN."}, "notes": ["The spectrum is that of independent particles, without local fields or spin–orbit coupling. The free electrons' damping isn't calculated, but taken as 0.1 eV. The transitions between bands are smeared by 0.1 eV, and their lifetimes, which would smooth peaks and dips, are left out.", "A reflectance is a flat surface's at normal incidence, and the colour is that of its mirror reflection in daylight. They and ε are means over polarisations. The film is free-standing and has that mean ε, and the sunlight is AM1.5G. The sphere is far smaller than the wavelength, and a value for a range is a mean over photon energy.", "r²SCAN puts the filled d bands of Cu too high, so any transitions from them begin too low, in a true metal by some tenths of an eV.", "The lowest plasmon is taken as the first energy at which ε₁ rises through zero with an ε₂ under 2, or under 5 if that zero is sharp. The strongest peak of energy loss can lie far higher. Over 8 eV ε₁ often grazes zero, so the plasmon can be many eV wide, and another zero could have counted. Its energy hasn't been tested against measurement."], "values": {"unscreened_plasma_energy_of_free_electrons_eV": 3.3, "least_unscreened_plasma_energy_over_polarisations_eV": 3.08, "polarisation_of_plasmon_and_onset": "along c", "lowest_plasmon_eV": 19.18, "interband_onset_eV": null, "reflectance_percent": {"450 nm": 42, "550 nm": 42, "633 nm": 43, "650 nm": 43}, "permittivity_at_633_nm": {"ε1": 9.1, "ε2": 14}, "interband_ε2": {"0.5 eV": 39, "0.75 eV": 26, "1 eV": 24, "1.25 eV": 14, "1.5 eV": 13, "2 eV": 14, "3 eV": 14, "5 eV": 13}, "colour_CIELAB": {"L*": 71, "a*": 0, "b*": 0, "C*": 0}, "sunlight_absorbed_by_an_opaque_piece_percent": 53, "daylight_through_a_10_nm_film_percent": 30, "width_of_hyperbolic_range_eV": 0.0, "absorption_of_a_small_sphere_in_water_um2_per_um3": {"400 to 700 nm": 11, "700 to 1350 nm": 6.9}, "mean_interband_ε2_from_800_to_2500_nm": 22}, "structure": {"cell": {"a": 5.07, "b": 8.133, "c": 5.116}, "sites": [["Ru", "4g", 0, 0.25, 0.3137], ["Cu", "4a", 0.25, 0, 0], ["Al", "4b", 0.25, 0, 0.5], ["Al", "4g", 0, 0.25, 0.8164]], "relaxed_in": "r²SCAN", "starting_structure": "a calculated one, made by putting other elements into a structure from the Materials Project or the Crystallography Open Database and relaxing it with the learned potential PET-OMat"}, "ground_state": {"method": "r²SCAN", "program": "dft", "energy_above_hull_meV_per_atom": 54, "magnetic_order": "none"}, "notes_on_the_results": {"notes": ["The free electrons' plasma energy is 3.30 eV (3.2 along a, 3.1 along b and 3.6 along c). The plasmon is given for light polarised along c, where the crystal conducts best. That polarisation's ε₁ first rises through zero at 1.37 eV, but with an ε₂ of 11 that is too damped to count as a plasmon. The lowest zero that is sharp, or has little loss, is the plasmon at 19.18 eV.", "Up to 8 eV, the mean ε₂ of the transitions between bands has a local peak of 16 at 3.6 eV. For light polarised along c, the ε₂ of the transitions between bands is already over 1 at 0.3 eV, the lowest energy that is looked at, so no onset is given. A clear window, in which it stays under 1 just above the plasmon, is looked for only where the plasmon lies under 5 eV.", "At 633 nm, depending on the polarisation, it reflects 45% along a, 39% along b and 44% along c, a contrast of 6 points.", "Between 0.5 and 5 eV, a small sphere of it in water absorbs with its most prominent peak at 1.44 eV, where its cross-section for each volume is 9.8 μm² per μm³ and ε is 0.91 + 10i for the polarisation that absorbs most. By 5 eV that cross-section has risen further, to 39. The sphere's plasmon needs ε₁ near −3.5 and a small ε₂.", "From 4.24 eV to 5.49 eV, ε₁ is negative for one polarisation and positive for another, and that is the widest of several such stretches. But to count as hyperbolic it has to be larger in size than ε₂ in both, and no such range is 0.05 eV wide. Within that stretch it comes nearest at 5.00 eV, where ε is 1.9 + 12i along a, 3.2 + 15i along b and −2.3 + 11i along c."]}, "run_times": {"this_property": ["r²SCAN single point with independent-particle optics (8 atoms, 576 k-points, 288-point k-mesh for the optics, 86 bands, k·p interpolation between the k-points): 71 s on 4 vCPUs (AMD EPYC)."]}}